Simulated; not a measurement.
{"formula": "Ca3Be2(HPO4)2(PO4)2·4H2O", "space_group": "P2_1/c", "property": "a calculation that gave no result", "of": {"calculation": "Bader's analysis"}, "method": {"name": "Bader's analysis, for the crystal as relaxed in r²SCAN", "program": "dft"}, "notes": ["The remaining notes are on the crystal's structure and ground state.", "The gap in r²SCAN is typically 20 to 30% too narrow, by our tests."], "structure": {"cell": {"a": 7.042, "b": 15.016, "c": 7.323, "beta": 96.23}, "sites": [["Ca", "2a", 0, 0, 0], ["Ca", "4e", 0.045, 0.1965, 0.3601], ["Be", "4e", 0.4483, 0.7094, 0.1275], ["H", "4e", 0.1703, 0.5169, 0.144], ["H", "4e", 0.2669, 0.0225, 0.3707], ["H", "4e", 0.2753, 0.5836, 0.2791], ["H", "4e", 0.3726, 0.0839, 0.521], ["H", "4e", 0.4721, 0.562, 0.6246], ["P", "4e", 0.2341, 0.6516, 0.7911], ["P", "4e", 0.3518, 0.1514, 0.0237], ["O", "4e", 0.0359, 0.6722, 0.8468], ["O", "4e", 0.1464, 0.5626, 0.2353], ["O", "4e", 0.1488, 0.1404, 0.0729], ["O", "4e", 0.2459, 0.0625, 0.4727], ["O", "4e", 0.2433, 0.562, 0.6895], ["O", "4e", 0.2713, 0.7278, 0.6561], ["O", "4e", 0.3578, 0.2379, 0.9118], ["O", "4e", 0.3899, 0.6461, 0.9549], ["O", "4e", 0.3918, 0.0702, 0.8973], ["O", "4e", 0.4967, 0.6483, 0.311]], "relaxed_in": "r²SCAN", "starting_structure": "a calculated one from the Materials Project"}, "ground_state": {"method": "r²SCAN", "program": "dft", "energy_above_hull_meV_per_atom": 0, "magnetic_order": "none"}, "notes_on_the_results": {"notes": ["The DFT code has no result, since this run didn't finish."]}, "run_times": {"this_calculation": ["r²SCAN single point with Bader charges, stopped by an error, 3 runs (78 atoms, 60 k-points): 3.9 to 4.6 min each on 16 vCPUs, summing to 13 min."]}}